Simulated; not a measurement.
{"material": "amorphous SiO₂/largely crystalline HfO₂ with an oxide layer of 50% Ce and 50% Sc", "family": "dipole layers between amorphous silica and largely crystalline hafnia", "design": {"dopant": "Sc", "codopant": "Ce", "share": 50}, "added_cations_1e14_per_cm2": {"Ce": 3.63, "Sc": 3.63}, "method": "Learned potentials made this structure. NEP89 quenched the two films, and PET-MAD relaxed them, and then, with every mass set to 25 u, melted the middle of the stack at 5000 K, held it at 3200 K for 4.5 ps, cooled it to 1400 K in 9 ps and then to 100 K, and relaxed it. r²SCAN at 500 eV (PAW, Γ point, dipole correction) then relaxed it for up to 12 steps, towards 0.12 eV/Å. Atoms tagged 0 stayed where the potentials put them, and those tagged 2 moved as one body. The undoped stacks' and crystalline oxides' values were calculated beforehand in the DFT code, with the same PAW files. A threshold shift is the vacuum step of a blank, which is the same stack with a layer of HfO₂, less this stack's.", "check_against_measurements": "This method missed its check: for six elements, differences between mean shifts were 0.32 V off, where 0.25 was allowed and predicting no change gives 0.44. That supports a large change's direction, and not its size. The other quantities are unchecked. No measured shift was compared for Ce. Measured with Sc alone, in other stacks: −0.05 V for a whole film of its oxide, with fixed charge taken out (Adachi et al., ECS Transactions 11(4), 157, 2007).", "limits": "There is no silicon channel, gate metal or fixed charge, and the layer was put at the interface by hand. The potentials have no explicit long-range electrostatics. PET-MAD's energies favour large dipoles more than r²SCAN's do, so it probably exaggerates differences between layers. The slab's free faces can set its gap. The melt's height is fixed by an assumed volume for each oxide, which the added thickness mostly repeats.", "note": "This is one small glass. Its step scatters from glass to glass by 0.6 to 1.2 V, depending on the layer, so only the mean of many is a prediction. A state's shares are as the DFT code divides it among the atoms, and another division would give other shares.", "zero_of_the_shifts": "The blank only adds HfO₂ to HfO₂, which should shift nothing, yet its vacuum step lies 0.26 ± 0.05 V from that of the stack with no layer, for an unknown cause. So the zero of these shifts is unsure by about that much, and those from the blank were mostly more negative than the measured ones.", "threshold_shift_of_all_cells_V": {"mean": -0.417, "standard_error": 0.062, "cells": 126, "mean_from_the_stack_with_no_layer": -0.152}, "r2SCAN": {"vacuum_step_hafnia_less_silica_eV": -1.062, "slab_gap_eV": 1.023, "highest_filled_state_shares": {"Si": 0.0, "O": 0.96, "Hf": 0.04, "Ce": 0.0, "Sc": 0.0}, "lowest_empty_state_shares": {"Si": 0.0, "O": 0.04, "Hf": 0.0, "Ce": 0.95, "Sc": 0.0}, "threshold_shift_V": -0.482, "largest_force_left_eV_per_angstrom": 0.084, "dopants": {"Ce": {"effective_coordination_number": 5.12, "oxygen_bond_angstrom": 2.244, "share_of_its_oxygens_on_Si": 0.26, "share_of_its_oxygens_on_Hf": 0.79}, "Sc": {"effective_coordination_number": 4.55, "oxygen_bond_angstrom": 2.06, "share_of_its_oxygens_on_Si": 0.6, "share_of_its_oxygens_on_Hf": 0.6}}, "Si_O_Si_bridges": 40, "oxygens_on_one_Si": 16, "O_O_bonds": 0}, "structure_from_the_learned_potentials": {"cell_angstrom": [10.5, 10.5, 29.0], "elements": "Si O Si Si Si O O O O Si O O Si O O O O O Si O O Si O O Si Si O Si O Si O O O O Si O O Si O Si O O O Si Si O Si Si Si O Si O O O Si O O O O O O O O Si O O O O O Si O O Hf O Hf O O O O O O Hf O O O Hf Hf O Hf O O Hf Hf Hf O O Hf O Hf O O Hf Hf Hf O Hf O O O Hf O O Hf Hf Hf O O O O O O Hf O O Hf O O O O O O O O O O Hf O O Hf Hf O O O O Ce Sc O O O Ce O O O Sc O O O Ce O Sc O O O Ce O Sc", "tags": "0000100111000100000111001101100111011011100001101100001110011011110010002212121222122121222221112111211221222211221221211221112222211111121111111111111111111111111111", "positions_angstrom": [[8.664, 9.329, 6.231], [10.185, 8.838, 6.17], [7.684, 6.596, 6.084], [7.259, 2.282, 8.51], [8.934, 8.353, 11.098], [2.057, 10.131, 6.152], [5.978, 1.662, 7.717], [3.496, 5.272, 12.22], [4.125, 4.742, 15.08], [2.745, 2.358, 9.112], [9.453, 3.037, 5.238], [3.985, 9.291, 7.628], [4.941, 5.082, 6.258], [10.323, 0.147, 9.489], [10.035, 4.465, 7.487], [1.264, 8.725, 8.216], [8.048, 9.364, 7.751], [1.68, 3.224, 8.284], [7.469, 8.053, 8.551], [10.213, 2.464, 13.63], [3.483, 7.428, 9.597], [2.119, 8.988, 12.521], [6.226, 5.941, 5.741], [8.746, 0.332, 5.621], [5.302, 4.39, 9.19], [5.134, 5.188, 12.102], [8.416, 2.32, 7.395], [9.112, 0.761, 10.411], [4.126, 3.276, 9.479], [5.539, 1.998, 6.171], [4.389, 0.881, 5.9], [1.862, 5.652, 16.096], [10.268, 8.057, 10.233], [7.778, 1.199, 9.605], [3.386, 0.126, 6.942], [2.286, 1.964, 10.569], [0.934, 5.149, 9.935], [2.026, 5.938, 6.105], [4.059, 7.271, 15.194], [4.923, 9.93, 11.694], [6.774, 3.693, 9.099], [6.88, 1.986, 5.248], [7.811, 8.13, 5.483], [4.512, 8.522, 8.929], [0.859, 4.606, 8.401], [5.397, 2.171, 14.807], [8.992, 2.848, 12.631], [1.22, 8.806, 6.595], [6.342, 3.059, 13.88], [5.417, 5.322, 10.506], [9.922, 4.499, 5.858], [8.8, 5.603, 5.462], [1.813, 5.718, 7.706], [5.887, 7.891, 8.41], [1.253, 2.884, 13.959], [9.438, 2.07, 11.275], [8.757, 7.652, 12.521], [4.932, 5.23, 7.861], [3.539, 5.602, 5.639], [1.697, 9.421, 10.956], [1.954, 7.336, 12.636], [0.9, 5.006, 5.341], [4.891, 9.569, 10.116], [0.718, 9.276, 9.663], [7.734, 7.983, 10.116], [2.443, 2.061, 13.328], [4.967, 3.49, 5.947], [1.839, 7.519, 5.852], [3.698, 9.278, 12.529], [8.409, 1.913, 5.824], [7.998, 6.759, 7.699], [3.024, 1.074, 8.185], [6.13, 5.286, 22.237], [7.241, 3.536, 21.946], [6.477, 10.46, 19.127], [9.963, 0.034, 21.749], [0.611, 1.844, 20.05], [7.572, 1.787, 23.76], [7.617, 2.18, 13.29], [4.763, 1.784, 23.712], [9.962, 3.529, 21.744], [3.465, 0.034, 23.335], [1.855, 8.673, 17.126], [1.993, 0.033, 21.943], [7.243, 0.038, 21.947], [3.808, 8.352, 16.895], [0.878, 1.783, 22.226], [5.458, 3.617, 12.563], [0.88, 8.784, 22.228], [2.321, 8.785, 23.758], [2.32, 1.786, 23.751], [8.717, 3.534, 23.333], [0.88, 5.282, 22.226], [10.391, 3.708, 19.568], [5.276, 6.907, 17.483], [6.729, 1.361, 17.491], [6.13, 8.788, 22.235], [6.244, 9.332, 12.439], [1.116, 7.198, 18.846], [0.768, 5.489, 20.012], [4.714, 0.036, 21.752], [7.433, 3.6, 17.386], [5.055, 7.056, 19.528], [8.717, 0.036, 23.335], [7.574, 5.285, 23.762], [5.129, 0.775, 16.211], [10.015, 1.785, 23.705], [4.764, 5.285, 23.711], [1.992, 7.034, 21.944], [6.127, 1.787, 22.236], [10.495, 0.299, 17.497], [7.754, 9.001, 17.712], [3.466, 7.033, 23.336], [3.463, 3.534, 23.335], [10.313, 0.111, 19.496], [9.96, 7.033, 21.745], [4.764, 8.783, 23.708], [6.056, 8.684, 20.077], [2.32, 5.284, 23.757], [0.745, 3.843, 17.805], [5.86, 1.698, 20.046], [8.72, 7.034, 23.336], [7.574, 8.79, 23.762], [8.433, 0.411, 19.252], [4.943, 3.462, 19.634], [3.182, 7.326, 18.926], [4.712, 7.034, 21.752], [10.015, 5.282, 23.701], [4.712, 3.534, 21.753], [1.992, 3.536, 21.94], [10.016, 8.779, 23.704], [9.398, 6.212, 14.983], [3.394, 1.601, 16.934], [5.371, 3.768, 17.658], [5.002, 9.803, 17.814], [5.731, 5.994, 15.609], [10.113, 6.79, 17.623], [7.242, 7.037, 21.952], [8.521, 7.51, 16.57], [2.712, 5.941, 14.27], [6.867, 10.449, 15.366], [6.858, 4.363, 14.738], [8.843, 9.986, 11.448], [3.703, 9.926, 15.568], [10.316, 4.629, 16.006], [8.047, 5.976, 13.472], [4.93, 1.017, 11.836], [9.216, 9.22, 15.514], [1.292, 4.506, 13.814], [2.989, 3.652, 16.96], [1.367, 9.698, 13.772], [5.965, 6.155, 13.047], [7.084, 7.426, 15.008], [2.293, 6.363, 10.75], [3.123, 3.658, 19.12], [5.778, 5.275, 20.057], [1.322, 2.582, 15.572], [1.585, 0.052, 15.802], [8.519, 3.722, 19.01], [8.474, 0.181, 16.851], [0.648, 8.79, 19.928], [8.862, 2.917, 16.267], [8.717, 4.412, 12.493], [7.759, 9.479, 13.805], [7.514, 5.602, 16.933], [3.666, 2.423, 11.87]]}, "structure_after_r2SCAN": {"cell_angstrom": [10.5, 10.5, 29.0], "elements": "Si O Si Si Si O O O O Si O O Si O O O O O Si O O Si O O Si Si O Si O Si O O O O Si O O Si O Si O O O Si Si O Si Si Si O Si O O O Si O O O O O O O O Si O O O O O Si O O Hf O Hf O O O O O O Hf O O O Hf Hf O Hf O O Hf Hf Hf O O Hf O Hf O O Hf Hf Hf O Hf O O O Hf O O Hf Hf Hf O O O O O O Hf O O Hf O O O O O O O O O O Hf O O Hf Hf O O O O Ce Sc O O O Ce O O O Sc O O O Ce O Sc O O O Ce O Sc", "tags": "0000100111000100000111001101100111011011100001101100001110011011110010002212121222122121222221112111211221222211221221211221112222211111121111111111111111111111111111", "positions_angstrom": [[8.664, 9.329, 6.231], [10.185, 8.838, 6.17], [7.684, 6.596, 6.084], [7.259, 2.282, 8.51], [8.991, 8.446, 11.056], [2.057, 10.131, 6.152], [5.978, 1.662, 7.717], [3.526, 5.429, 12.102], [4.162, 4.928, 14.927], [2.761, 2.37, 9.106], [9.453, 3.037, 5.238], [3.985, 9.291, 7.628], [4.941, 5.082, 6.258], [10.342, 0.219, 9.402], [10.035, 4.465, 7.487], [1.264, 8.725, 8.216], [8.048, 9.364, 7.751], [1.68, 3.224, 8.284], [7.469, 8.053, 8.551], [10.298, 2.566, 13.459], [3.475, 7.45, 9.588], [2.16, 9.144, 12.416], [6.226, 5.941, 5.741], [8.746, 0.332, 5.621], [5.326, 4.412, 9.18], [5.159, 5.341, 11.995], [8.416, 2.32, 7.395], [9.149, 0.841, 10.338], [4.143, 3.305, 9.49], [5.539, 1.998, 6.171], [4.389, 0.881, 5.9], [1.876, 5.853, 15.907], [10.346, 8.136, 10.238], [7.76, 1.189, 9.594], [3.386, 0.126, 6.942], [2.332, 1.989, 10.578], [0.893, 5.154, 9.928], [2.026, 5.938, 6.105], [4.089, 7.449, 15.047], [4.977, 10.01, 11.62], [6.789, 3.697, 9.097], [6.88, 1.986, 5.248], [7.811, 8.13, 5.483], [4.512, 8.522, 8.929], [0.859, 4.606, 8.401], [5.419, 2.353, 14.612], [9.066, 2.992, 12.487], [1.22, 8.806, 6.595], [6.41, 3.228, 13.731], [5.477, 5.434, 10.414], [9.922, 4.499, 5.858], [8.8, 5.603, 5.462], [1.813, 5.718, 7.706], [5.887, 7.891, 8.41], [1.308, 3.051, 13.826], [9.476, 2.201, 11.121], [8.836, 7.781, 12.485], [4.932, 5.23, 7.861], [3.539, 5.602, 5.639], [1.767, 9.571, 10.86], [1.969, 7.5, 12.548], [0.9, 5.006, 5.341], [4.884, 9.62, 10.061], [0.752, 9.365, 9.618], [7.793, 8.014, 10.102], [2.536, 2.192, 13.319], [4.967, 3.49, 5.947], [1.839, 7.519, 5.852], [3.739, 9.416, 12.48], [8.409, 1.913, 5.824], [7.998, 6.759, 7.699], [3.024, 1.074, 8.185], [6.17, 5.683, 21.999], [7.281, 3.933, 21.708], [6.504, 10.818, 18.936], [10.002, 0.431, 21.511], [0.639, 2.22, 19.816], [7.612, 2.184, 23.522], [7.68, 2.352, 13.136], [4.803, 2.18, 23.474], [10.002, 3.926, 21.507], [3.505, 0.43, 23.098], [1.881, 8.922, 16.92], [2.033, 0.43, 21.706], [7.283, 0.435, 21.709], [3.85, 8.582, 16.711], [0.918, 2.18, 21.988], [5.514, 3.771, 12.428], [0.92, 9.18, 21.99], [2.361, 9.181, 23.52], [2.36, 2.183, 23.514], [8.757, 3.93, 23.096], [0.919, 5.679, 21.989], [10.411, 4.077, 19.365], [5.374, 7.204, 17.304], [6.714, 1.64, 17.269], [6.17, 9.184, 21.997], [6.296, 9.355, 12.301], [1.16, 7.561, 18.651], [0.821, 5.85, 19.788], [4.754, 0.433, 21.514], [7.458, 3.788, 17.159], [5.118, 7.436, 19.332], [8.757, 0.433, 23.097], [7.614, 5.681, 23.525], [5.146, 0.969, 16.007], [10.055, 2.181, 23.467], [4.804, 5.682, 23.473], [2.032, 7.43, 21.707], [6.167, 2.184, 21.998], [10.565, 0.564, 17.279], [7.785, 9.275, 17.532], [3.506, 7.429, 23.099], [3.503, 3.93, 23.098], [10.355, 0.479, 19.285], [10.0, 7.429, 21.507], [4.803, 9.18, 23.47], [6.126, 9.056, 19.876], [2.36, 5.68, 23.519], [0.773, 4.132, 17.605], [5.921, 2.103, 19.802], [8.759, 7.431, 23.098], [7.613, 9.187, 23.524], [8.475, 0.742, 18.98], [4.994, 3.855, 19.41], [3.238, 7.636, 18.699], [4.752, 7.431, 21.514], [10.055, 5.678, 23.464], [4.752, 3.931, 21.515], [2.032, 3.932, 21.702], [10.055, 9.176, 23.466], [9.437, 6.429, 14.842], [3.403, 1.806, 16.715], [5.401, 4.118, 17.412], [5.031, 10.058, 17.635], [5.766, 6.171, 15.502], [10.15, 7.095, 17.465], [7.282, 7.434, 21.714], [8.54, 7.75, 16.453], [2.757, 6.134, 14.121], [6.885, 10.653, 15.204], [6.925, 4.513, 14.618], [8.908, 10.08, 11.388], [3.727, 10.122, 15.368], [10.315, 4.822, 15.808], [8.074, 6.116, 13.359], [5.036, 1.099, 11.756], [9.258, 9.444, 15.367], [1.347, 4.662, 13.642], [2.993, 3.876, 16.759], [1.371, 9.887, 13.62], [5.995, 6.297, 12.947], [7.116, 7.609, 14.869], [2.218, 6.442, 10.687], [3.175, 3.959, 18.897], [5.832, 5.661, 19.831], [1.306, 2.799, 15.447], [1.619, 0.292, 15.622], [8.561, 4.032, 18.759], [8.508, 0.456, 16.654], [0.714, 9.177, 19.707], [8.89, 3.039, 16.081], [8.832, 4.567, 12.402], [7.786, 9.608, 13.69], [7.592, 5.803, 16.751], [3.756, 2.496, 11.819]]}, "run_times": ["melt and quench of 2 cells with the learned potential PET-MAD, 64 runs (166 atoms): 2,159 to 4,455 s each on 4 vCPUs (AMD EPYC, Intel Xeon).", "r²SCAN relaxation, 127 runs (166 atoms): 387 to 5,953 s each on 16 vCPUs (AMD EPYC, Intel Xeon).", "HSE06 single point, 4 runs (166 atoms): 468 to 1,099 s each on 16 vCPUs (AMD EPYC, Intel Xeon)."]}